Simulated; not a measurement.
{"formula": "LaFeGeN", "space_group": "P4/nmm", "property": "magnetic moments under pressure", "method": {"name": "r²SCAN, from cells of slightly less and more volume with the shape and atoms relaxed, at 0 K", "program": "dft", "known_error": "In our tests of r²SCAN on three strongly magnetic metals, the net moment's fall with pressure was within 12% of the measured one in two of them, but three times too small in YFe₂, and in 29 crystals whose d ln m/d ln V was 1 or more, another meta-GGA found no magnetic order in half, and typically differed by a factor of two in the rest."}, "notes": ["The remaining notes are on the crystal's structure and ground state.", "r²SCAN can give a metal moments that are too large, or that the real one lacks, and can choose the wrong order."], "values": {"log_moment_slope_with_log_volume": 1.35, "hydrostatic_bulk_modulus_GPa": 120}, "structure": {"origin_choice": 2, "cell": {"a": 3.823, "c": 8.977}, "sites": [["La", "2c", 0.25, 0.25, 0.3504], ["Fe", "2a", 0.75, 0.25, 0], ["Ge", "2c", 0.25, 0.25, 0.8365], ["N", "2c", 0.25, 0.25, 0.6223]], "relaxed_in": "r²SCAN", "starting_structure": "a guess, made by putting other elements into another crystal's structure, and relaxing or resizing it with learned potentials"}, "ground_state": {"method": "r²SCAN", "program": "dft", "energy_above_hull_meV_per_atom": 0, "magnetic_order": "ferromagnetic"}, "notes_on_the_results": {"notes": ["With 2% less and more volume (steps of 0.02 in ln V), and the shape and atoms relaxed, in the same magnetic order, the pressure changes by +2.45 and −2.35 GPa, which is a bulk modulus of 120 GPa. Each 1% of volume changes a by 0.37% and c by 0.26%.", "The integral of the spin density's size, which is 0.72 μB per atom, changes by −3.20% when squeezed and by +2.20% when stretched, so d ln m/d ln V is 1.35. The net moment changes by −0.072 and +0.044 μB per formula unit."]}, "run_times": {"this_property": ["r²SCAN relaxation in a fixed cell, 5 runs (8 atoms, 648 k-points, spin-polarised): from 13 s (1 step) to 22 s (4 steps) on 16 vCPUs (AMD EPYC), summing to 95 s."]}}